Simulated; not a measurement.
{"formula": "CuAuZn2", "space_group": "Fm-3m", "property": "electron–phonon coupling and superconductivity", "method": {"name": "An attempt at harmonic phonons and their coupling to the electrons by linear response in r²SCAN, without spin–orbit coupling", "program": "dft", "known_error": "In our tests, several metals that have been made had an imaginary phonon in PBEsol, and of the 48 that didn't, three had one in r²SCAN."}, "notes": ["The remaining notes are on the crystal's structure and ground state.", "A real form can lie above another if it is made at high pressure or temperature. DFT can also misrank two forms, as r²SCAN puts rutile above anatase, and hcp Co above bcc."], "structure": {"cell": {"a": 6.094}, "sites": [["Cu", "4a", 0, 0, 0], ["Au", "4b", 0.5, 0.5, 0.5], ["Zn", "8c", 0.25, 0.25, 0.25]], "relaxed_in": "r²SCAN", "starting_structure": "a measured one from the Crystallography Open Database"}, "values": {"electron_phonon_coupling_lambda": null, "superconducting_temperature_K": null}, "ground_state": {"method": "r²SCAN", "program": "dft", "energy_above_hull_meV_per_atom": 15, "magnetic_order": "none"}, "notes_on_the_results": {"notes": ["No value is given. In r²SCAN it has an imaginary harmonic phonon, of 3.1i meV at q = (0.67, 0.67, 0) in the reciprocal axes of the cell that is given. The crystal may distort, or be held by its atoms' own motion, or the functional may be wrong. A mode this small can also come from too few k-points. In that phonon, Zn has 48% of the atoms' mean square displacement, Au 28% and Cu 24%. Of the mean square motion between Zn and its nearest neighbours (Cu and Au), nearly all is across the bonds. The run stops at the first phonon past about 2.5i meV, so any that it hadn't reached may be more strongly imaginary. Spin–orbit coupling is left out, which may matter with Au.", "The remaining notes are on the crystal's structure and ground state.", "The crystal lies 15 meV per atom above another structure of this formula, one from Alexandria in space group I-4m2."]}, "run_times": {"this_property": ["r²SCAN single point (4 atoms, 6×6×6 k-mesh): 3 s on 4 vCPUs (Intel Xeon 6975P-C).", "r²SCAN relaxation, 2 runs (4 atoms, 4 steps): 8 s (9×9×9 k-mesh) and 11 s (16×16×16 k-mesh) on 4 vCPUs (Intel Xeon).", "r²SCAN DFPT electron–phonon coupling with its ground state, Boltzmann resistivity and Eliashberg equations, stopped early after an imaginary phonon (4 atoms, 9×9×9 k-mesh, 3×3×3 q-mesh): 5.5 min on 16 vCPUs (AMD EPYC).", "Together these used 90 vCPU-minutes."]}}